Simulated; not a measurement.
{"formula": "BaBiSbO6", "space_group": "P-31c", "property": "spin–orbit splittings at the band edges", "method": {"name": "r²SCAN with spin–orbit coupling", "program": "dft", "known_error": "In our tests on 11 semiconductors with no atom heavier than tellurium, r²SCAN's split-off energies were typically 5% under the measured ones (in Carrier and Wei, arXiv:cond-mat/0403409), while its gaps are usually too narrow, and its spin splittings have had only one test against measurement (Sakano et al., arXiv:1205.3005)."}, "notes": ["The bands, and so the gap, were made self-consistent with spin–orbit coupling, with no atom moved.", "The crystal has an inversion, which with time reversal keeps every level twofold, so no band's spins are split.", "Coordinates of k are in the reciprocal axes of the conventional cell.", "The remaining notes are on the crystal's structure and ground state.", "The gap in r²SCAN is typically 20 to 30% too narrow, by our tests."], "structure": {"cell": {"a": 5.469, "c": 11.574}, "sites": [["Ba", "2b", 0, 0, 0], ["Bi", "2c", "1/3", "2/3", 0.25], ["Sb", "2d", "2/3", "1/3", 0.25], ["O", "12i", 0.0149, 0.39, 0.6507]], "relaxed_in": "r²SCAN", "starting_structure": "a calculated one from the Alexandria database"}, "values": {"r²SCAN_gap_without_the_coupling_eV": 2.37, "r²SCAN_gap_with_the_coupling_eV": 2.4, "valence_top_at": "near k = (0.64, −0.32, 0.47)", "conduction_bottom_at": "Γ", "valence_spin_splitting_meV": 0, "valence_spin_splitting_coefficient_α_eV_Å": 0, "conduction_spin_splitting_meV": 0, "conduction_spin_splitting_coefficient_α_eV_Å": 0}, "ground_state": {"method": "r²SCAN", "program": "dft", "energy_above_hull_meV_per_atom": 3, "magnetic_order": "none"}, "notes_on_the_results": {"notes": ["Without the coupling, neither edge is a threefold level that lies clear of the other bands, so no split-off energy is given."]}, "run_times": {"this_property": ["r²SCAN+SOC single point with band energies (18 atoms, 48 k-points, with a search for the band edges over many further k-points): 19 s on 16 vCPUs (AMD EPYC)."]}}